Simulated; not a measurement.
{"formula": "InTi4Se8", "space_group": "F-43m", "property": "refractive index and optical absorption", "method": {"name": "r²SCAN by independent particles, moved to HSE06's gap, without excitons, local fields, phonons or spin–orbit coupling", "program": "dft", "known_error": "We have no test on magnets, and in our tests on 54 other crystals with direct gaps over 1.2 eV, it missed the refractive index measured below the gap by 3% on average."}, "notes": ["Spin–orbit coupling, which is left out, may change the gap and this spectrum.", "HSE06 can hold up moments and open a false gap in a compound that is really a metal, as many with one d electron or a mixed valence are.", "The onsets share the error of HSE06's gap. In our tests on 44 magnetic insulators of 3d metals, HSE06 missed the measured gap, mostly an edge of absorption, by 0.7 eV on average, and was usually too wide.", "The remaining notes are on the crystal's structure and ground state.", "r²SCAN can choose the wrong magnetic order, or give one to a crystal that really has none."], "caution": "Some of these results are doubtful; see the notes after them.", "structure": {"cell": {"a": 10.669}, "sites": [["In", "4a", 0, 0, 0], ["Ti", "16e", 0.3904, 0.3904, 0.3904], ["Se", "16e", 0.1392, 0.1392, 0.1392], ["Se", "16e", 0.6249, 0.6249, 0.6249]], "relaxed_in": "r²SCAN", "starting_structure": "a calculated one from the Alexandria database"}, "values": {"refractive_index_at_long_wavelengths": 3.42, "electronic_permittivity": 11.7, "refractive_index_at_589_nm": 3.71, "abbe_number": null, "onset_of_direct_absorption_at_1_per_μm_eV": 1.27, "onset_above_band_gap_eV": 0.26, "onset_of_direct_absorption_at_10_per_μm_eV": 1.34, "direct_absorption_at_589_nm_per_μm": 4.0, "efficiency_of_an_ideal_solar_cell_0.5_μm_thick_by_direct_absorption_percent": 24.4}, "ground_state": {"method": "r²SCAN", "program": "dft", "energy_above_hull_meV_per_atom": 6, "magnetic_order": "antiferromagnetic"}, "notes_on_the_results": {"notes": ["Every transition is moved up by 1.00 eV, which makes the least direct gap 1.22 eV, as in HSE06. The band gap in HSE06 is 1.01 eV, and without phonons nothing is absorbed between the two.", "The transition across r²SCAN's least direct gap is forbidden or nearly so: its Kane energy 2|p|²/m is under 0.01 eV. The first transition at that point whose mean Kane energy is 1 eV or more lies 1.68 eV higher.", "The polarisations' onsets lie close together: their spread, from where one reaches 1 per μm to where all do, is 0.04 eV.", "Up to 8 eV, the mean ε₂, smoothed by 0.1 eV, has peaks of 13 at 1.5 eV, 12 at 2.3 eV and 11 at 5.0 eV.", "Light of 589 nm lies above the direct gap, so the index there is the real part of a complex one, which we haven't tested and which can change fast with the wavelength. The mean index doesn't rise from 656 nm to 486, where it is 3.28 and 3.01, so it has no Abbe number.", "Sunlight (AM1.5G) offers 47.6 mA/cm² above the band gap of 1.01 eV, of which a film 500 nm thick on a mirror, with no reflection at its front, absorbs 37.1 by direct transitions. With only the radiative loss of a perfect absorber with that gap, a film's efficiency would be 24.4%. That is as uncertain as the absorption near the edge.", "The shift exceeds the gap that it corrects, so the strength of the absorption near the edge is uncertain. Where that absorption is strong, the index is uncertain too, even at long wavelengths. In a magnet one shift for all transitions is crude, and those within an ion's own shell, which colour many such crystals, are missing. Its magnetic order, with its orbitals, has less symmetry than the given structure, and so adds to any difference between polarisations. Domains, or warmth, would average that part out.", "The order of its spins splits polarisations that the given structure makes alike, so the spread of the onsets is unsure, and the birefringence may owe something to that order.", "The remaining notes are on the crystal's structure and ground state.", "Calculated moments can open a gap as narrow as this crystal's in one that is really a metal, as r²SCAN's do in TaSe₂, though a real gap may also be wider."]}, "run_times": {"this_property": ["HSE06 single point with band energies, 2 runs (26 atoms, 18 k-points, bands at 6 k-points, spin-polarised): 1.9 to 3.6 min each on 32 vCPUs (Intel Xeon).", "PBEsol+U single point (26 atoms, 4 k-points, spin-polarised): 3.3 min on 4 vCPUs (Intel Xeon).", "PBEsol+U search for the lowest filling of the orbitals (26 atoms, 4 k-points, spin-polarised, light settings): 11 min on 16 vCPUs (Intel Xeon).", "PBEsol+U single point (26 atoms, 4 k-points, spin-polarised): 20 s on 4 vCPUs (Intel Xeon).", "r²SCAN single point with independent-particle optics (26 atoms, 216 k-points, 341 bands, k·p interpolation between the k-points, spin-polarised): 3.9 min on 16 vCPUs (AMD EPYC).", "r²SCAN single point with independent-particle optics (26 atoms, 216 k-points, 1 k-point for the optics, 73 empty bands, spin-polarised): 76 s on 16 vCPUs (AMD EPYC).", "Together these used 7.4 vCPU-hours."]}}